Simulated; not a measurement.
{"formula": "Mg2HgCdSe4", "space_group": "I-42m", "property": "point defect", "of": {"defect": "La on Hg's site"}, "method": {"name": "r²SCAN+rVV10 supercell at one k-point, searched from several starting structures in PBEsol, corrected for its size, and set against HSE06's band edges", "program": "VASP 6.6.1, with our DFT code for the band edges and the permittivity, and pydefect 0.10.1 for the correction"}, "notes": ["Charges from +1 to −1 were calculated, in a supercell of 48 atoms whose images lie 11.3 Å apart. There, at one mean-value k-point, away from Γ, VASP relaxed nine defect structures with PBEsol, and then, with r²SCAN+rVV10, the best at each charge that the defect held. A relaxation stops, often at its first step in the second functional, once it is predicted to gain under 4 meV more in the first or 8 meV in the second, and that gain is counted. One that runs out of steps may have up to 50 meV left. The size correction (after Kumagai and Oba) uses a static permittivity of 9.5 to 10.3 by axis.", "Only the nearest neighbours are listed, so longer bonds may be left out.", "The remaining notes are on the crystal's structure and ground state.", "The gap in r²SCAN+rVV10 is typically 20 to 30% too narrow, by our tests.", "With spin–orbit coupling a gap in r²SCAN+rVV10 is usually too narrow, so it needn't be nearer the real one than the gap without."], "caution": "Some of these results are doubtful; see the notes after them.", "values": {"stable_charges": null, "transition_levels": null, "formation_energy_with_fermi_level_at_valence_band_top_eV": null, "formation_energy_with_fermi_level_in_mid_gap_eV": null}, "structure": {"cell": {"a": 6.047, "c": 11.946}, "sites": [["Mg", "4d", 0, 0.5, 0.25], ["Hg", "2a", 0, 0, 0], ["Cd", "2b", 0, 0, 0.5], ["Se", "8i", 0.2481, 0.2481, 0.3686]], "relaxed_in": "r²SCAN+rVV10", "starting_structure": "a calculated one from the Alexandria database"}, "ground_state": {"method": "r²SCAN+rVV10", "program": "our DFT code", "energy_above_hull_meV_per_atom": 26, "magnetic_order": "none"}, "notes_on_the_results": {"notes": ["The band edges are HSE06's, by our DFT code, 2.0 eV apart. Aligned by the mean electrostatic potential, HSE06's valence-band top lies 0.29 eV below r²SCAN+rVV10's, and its conduction-band bottom 0.20 eV above r²SCAN+rVV10's, whose gap is 1.49 eV with the supercell's settings. These values leave out spin–orbit coupling, which narrows the ground state's gap by 0.11 eV. Unless it is said below, a deep level stays put while those edges move, so its depth changes by that edge's shift.", "The defect's levels aren't settled, since at a charge of −1 the whole cell rearranged. Started from the same rearrangement, the perfect supercell gains nothing that matters in PBEsol, so the rearrangement is the defect's own, and reaches too far for this cell.", "The study goes on without counting those runs of the defect, so none of the numbers below is settled. That leaves no calculated state at a charge of −1, though one there may be stable. It may lie far lower, so any formation energy below may be far too high, and any charge beyond those that were calculated is a guess. As the Fermi level rises through the gap, the defect's charge goes from +1 to 0. (+1/0) is shallow: no deeper state of its electron was found, and a hydrogen-like model with a calculated band mass of 0.16 free-electron masses binds it by roughly 0.021 eV.", "At a charge of +1, it has 4 Se at 2.86 Å, where Hg had 4 Se at 2.67 Å.", "Formation energy, not settled: 1.21 eV with the Fermi level in mid-gap (0.22 eV at the valence-band top and 2.18 eV at the conduction-band bottom), under the conditions of growth that favour the defect most, with chemical potentials, counted from the elements at 0 K, of −5.13 eV for La and 0.00 eV for Hg, in equilibrium with elemental Hg, solid HgSe from the Materials Project and solid La₁₀Se₁₉ from the Materials Project. These energies put the crystal 26 meV per atom above its competing phases of other formulas, which is within the functional's error, so it is taken as level with them, which narrows the chemical potentials' range or fixes them.", "At a charge of −1 at least one starting structure didn't settle, or rearranged the whole cell, and is left out. Where La has a partly filled d or f shell, its levels are less sure, since r²SCAN misplaces such a shell. At a charge of −1 the extra electrons spread widely from each of the search's usual starting structures that settled in PBEsol, whose conduction band lies too low. So three distorted starting structures were relaxed again at a k-point where that band lies 0.63 eV higher. The lowest structure that kept those electrons localised is the best at that charge back at the usual k-point, but its distortion reaches too far for this cell. A DX centre isn't ruled out.", "These further numbers aren't settled. A state at a charge of −1 isn't counted, since the whole cell rearranged. If it is counted, then by r²SCAN+rVV10's own states, at +1 and −1, the uncounted state at a charge of −1 misses being stable by 0.32 eV."], "on_the_method": {"known_error": "Twenty donors' levels were 0.15 eV from measured ones on average, but the seven deeper than 0.1 eV were 0.4 off and the worst 1.4; formation energies were 0.5 eV off for Schottky and Frenkel pairs, nearly all in halides, and a like calculation of neutral oxygen vacancies was 0.8 eV off."}}, "run_times": {"this_property": ["Our DFT code, r²SCAN single point, 2 runs (8 atoms): 9 s (75 k-points) and 14 s (200 k-points) on 4 vCPUs (AMD EPYC).", "Our DFT code, r²SCAN single point with band energies, 2 runs (8 atoms, 75 k-points): 8 s (bands at 3 k-points) and 26 s (bands at 49 k-points) on 4 vCPUs (AMD EPYC).", "Our DFT code, HSE06 single point with band energies (8 atoms, 75 k-points, bands at 1 k-point): 48 s on 16 vCPUs (AMD EPYC).", "Our DFT code, r²SCAN single point with band energies (8 atoms, 5×5×5 k-mesh, bands at 4 k-points): 7 s on 4 vCPUs (Intel Xeon 6975P-C).", "Our DFT code, r²SCAN DFPT Γ-point phonons, permittivity and Born charges with their ground state (8 atoms, 75 k-points, 7×7×7 k-mesh for the density and further k-points of its own for the field's response): 2.9 min on 4 vCPUs (Intel Xeon Platinum 8488C).", "pydefect, finite-size charge corrections, 11 runs: 2 to 3 s each on 4 vCPUs (AMD EPYC), summing to 26 s.", "Its runs, timed or not, include those on the perfect crystal, and any on an element, but not those behind its hull of competing phases."]}}